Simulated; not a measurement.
{"material": "amorphous Si₇₀W₁₅Zr₁₅ oxide", "family": "optical oxide films and glasses", "design": {"base": "Si", "second": "W", "second_percent": 15, "third": "Zr", "third_percent": 15, "fourth": null, "fourth_percent": 0}, "nominal_atomic_percent": {"O": 68.25, "Si": 22.22, "W": 4.76, "Zr": 4.76}, "method": "The learned potential PET-MAD-S 1.6 cooled 6 melts of about 100 atoms (starting temperature 3800 to 4400 K) at 83 to 96 K/ps, with its pressure corrected to DFT's, to 45% of their starting temperature, and then to 300 K in a few ps. r²SCAN+rVV10 then relaxed each glass's atoms and volume at 0 K. Springs kept the hot anions from pairing. So fast a quench leaves more disorder than a real glass has, and the composition may really crystallise or unmix. VASP then calculated the cells in r²SCAN+rVV10 at one k-point, without spin. A cell counts as relaxed if no force is over 0.15 eV/Å. A learned potential proposes how the ions follow a strain or a field, and directions in which it slides are pinned. That can leave one cell's modulus a fifth too high. The moduli are Voigt's averages, an upper bound. Neighbours are counted within 1.32 times the cation's usual distance to its three nearest anions, and their means are over the cations. The mean bond length averages each kind of bond's median. The formation energy is from the elements' crystals and molecules, whose runs had their own cutoff and k-meshes, with no correction. The electrons' responses are plain r²SCAN's. The spectrum is of independent electrons on a finer mesh, with the empty bands raised by HSE06's shift. Tauc's line is fitted where α is 30,000 to 200,000 per cm, and no gap is given where it ends well below the cells' lowest transitions. The index is at 633 nm, from ε∞ in a finite field, with that spectrum's dispersion.", "check_against_measurements": {"summary": "Against measurements on dense films and bulk glasses of oxides and oxynitrides, this method's mean error, and its root-mean-square error in a change, were: density 1% low and 5% (45 cases); Young's modulus 18% low and 21% (29 cases); index 1% high and 3% (34 cases); dielectric constant κ 3% low and 37% (76 cases); Tauc gap 13% low and 23% (31 cases, and 1 with no value). Over amorphous materials of all sorts, they were 1% high and 2% for 50 bond lengths, and 1% high and 13% for 53 coordination numbers. No formation energy or thermal conductivity was compared.", "properties": {"density": {"bar": "met", "least_change_taken_as_resolved": "12%"}, "Young's modulus": {"bar": "missed, with an error in a change of 21% (23% among films), against a bar of 11% and 64% for predicting no change", "least_change_taken_as_resolved": "26%"}, "refractive index": {"bar": "missed, with an error in a change of 4.1% among films, against a bar of 3.5% and 19% for predicting no change", "least_change_taken_as_resolved": "7%"}, "dielectric constant κ": {"bar": "missed, with an error in a change of 37% (45% among films), against a bar of 15% and 90% for predicting no change", "least_change_taken_as_resolved": "57%"}, "Tauc gap": {"bar": "missed, with an error in a change of 23%, against a bar of 9% and 39% for predicting no change", "least_change_taken_as_resolved": "26%"}, "mean bond length": {"bar": "missed, with an error in a change of 2.7% among films, against a bar of 2% and 22% for predicting no change", "least_change_taken_as_resolved": "4%"}, "mean coordination number": {"bar": "missed, with an error in a change of 13% (15% among films), against a bar of 10% and 69% for predicting no change", "least_change_taken_as_resolved": "17%"}}}, "density_g_per_cm3": {"mean": 3.465, "standard_error": 0.056, "cells": 6}, "youngs_modulus_gpa": {"mean": 67.327, "standard_error": 4.674, "cells": 5}, "refractive_index": {"mean": 1.676, "standard_error": 0.02, "cells": 4}, "static_dielectric_constant": {"mean": 6.579, "standard_error": 0.308, "cells": 4}, "tauc_gap_ev": {"mean": 4.183, "standard_error": 0.228, "cells": 4}, "mean_coordination": {"mean": 4.368, "standard_error": 0.022, "cells": 6}, "mean_bond_length_angstrom": {"mean": 1.739, "standard_error": 0.004, "cells": 6}, "formation_energy_ev_per_atom": {"mean": -2.895, "standard_error": 0.01, "cells": 6}, "reuss_lower_bound_on_youngs_modulus_gpa": 59.666, "neighbours": {"O": {"Si": {"number": 1.303, "median_distance_angstrom": 1.621}, "W": {"number": 0.352, "median_distance_angstrom": 1.862}, "Zr": {"number": 0.374, "median_distance_angstrom": 2.033}}, "Si": {"O": {"number": 4.008, "median_distance_angstrom": 1.621}}, "W": {"O": {"number": 4.966, "median_distance_angstrom": 1.862}}, "Zr": {"O": {"number": 5.464, "median_distance_angstrom": 2.033}}}, "spectrum": {"note": "Near and below the gap it includes the defect states that so fast a quench leaves.", "photon_energy_ev": [3.2, 3.7, 4.2, 4.7, 5.2, 5.7, 6.2, 6.7, 7.2], "epsilon_2": [0.0, 0.0, 0.025, 0.145, 0.565, 0.931, 1.341, 1.431, 1.488]}, "notes_on_the_results": {"remarks": ["Cell 2 gave no elastic constants. They came out unstable, which this method's noise can cause.", "HSE06's highest filled and lowest empty levels at Γ, which may be a defect's, lie 4.69, 4.12, 3.85, 4.27 eV apart in the cells. It puts the six levels on each side of the gap 1.13 eV further apart, on average, than r²SCAN does.", "Tauc's line is fitted to the cells' mean r²SCAN spectrum of independent electrons, raised by that much, where α is 30,000 to 200,000 cm⁻¹. α first reaches 10,000 cm⁻¹ at 4.55 eV and 100,000 cm⁻¹ at 5.35 eV.", "The cells' own indices are 1.640, 1.657, 1.733, 1.673, and those cells' mean density is 3.512 g/cm³."]}, "run_times": ["melt and quench on the learned potential PET-MAD-S 1.6 (with VASP's single points, to correct its pressure), 6 runs (97 to 101 atoms): 7,277 to 13,221 s each on 4 vCPUs (AMD EPYC).", "r²SCAN+rVV10 relaxation in VASP, 6 runs (97 to 101 atoms): 426 to 642 s each on 16 vCPUs (AMD EPYC, Intel Xeon).", "r²SCAN response to a field in VASP, 4 runs (97 to 101 atoms): 2,738 to 3,176 s each on 16 vCPUs (AMD EPYC).", "r²SCAN response to a field in VASP (again, by damped steps, as the Born charges had missed their sum rule) (101 atoms): 2,439 s on 16 vCPUs (AMD EPYC).", "r²SCAN+rVV10 force constants in VASP, 4 runs (97 to 101 atoms): 573 to 925 s each on 16 vCPUs (AMD EPYC).", "r²SCAN+rVV10 elastic constants in VASP, 5 runs (97 to 101 atoms): 970 to 1,426 s each on 16 vCPUs (AMD EPYC).", "HSE06 levels in VASP, 4 runs (97 to 101 atoms): 98 to 277 s each on 16 vCPUs (AMD EPYC, Intel Xeon).", "r²SCAN optical spectrum in VASP, 4 runs (97 to 101 atoms): 560 to 825 s each on 16 vCPUs (AMD EPYC).", "r²SCAN+rVV10 elastic constants in VASP, with no result: 1,270 s on 16 vCPUs (AMD EPYC)."]}